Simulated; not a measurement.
{"formula": "Y3Co4Ge13", "space_group": "Pm-3n", "property": "relaxed structure and formation energy", "method": {"name": "r²SCAN", "program": "dft", "known_error": "On alloys and other crystals with few anions or none in our tests, it missed measured formation enthalpies by 0.05 eV per atom and volumes by 1.5% on average. Its competing phases and elements may have used any of our builds. Put on one zero, their energies agreed within 0.13 meV per atom in nine of ten, but about one magnetic run in fifty ended in another state."}, "notes": ["A learned potential took the relaxation's first steps, and DFT finished it. No distortion of lower symmetry was looked for, except any that an order of spins or orbitals brings, so the crystal may be unstable against one.", "The hull is built from a list of measured and predicted phases of these elements, in the same method. Most of those were relaxed by a learned potential and then loosely by DFT, which in a few left the potential's cell as it was.", "In our tests the cohesive energies of 22 transition metals missed by 0.4 eV per atom on average, and a compound carries its elements' errors in proportion.", "The states at the Fermi level are averaged over about 0.1 eV.", "A label such as Ge1 counts that element's sites, in the structure's order.", "The formation energy is relative to hcp Y (ferromagnetic in r²SCAN, unlike the real metal; the moments lower that metal by about 40 meV per Y atom), ferromagnetic fcc Co (lower in r²SCAN than its usual form) and diamond Ge.", "Our list of phases has no other structure of this formula, so none was compared.", "r²SCAN puts the magnetic metals Cr, Fe and Co too low in energy beside many of their compounds, so one that has been made can seem unstable, most of all where that element is among its competing phases. In our tests, the formation energies of CoSb, Co₂P, Zr₂Co, HfCo₂, FeGe, FeSi and Cr₃Si lay about 0.1 to 0.2 eV per atom above measured ones, but those of Pt's alloys with Cr or Fe (CrPt₃, FePt, FePt₃ and Fe₃Pt) lay about as far below."], "values": {"formation_energy_eV_per_atom": -0.317, "energy_above_hull_meV_per_atom": 74, "cohesive_energy_eV_per_atom": 4.4, "band_gap_eV": 0.0, "states_at_fermi_level_per_eV_per_atom": 0.29, "unenhanced_sommerfeld_coefficient_mJ_per_K2_per_mol_of_atoms": 0.69, "density_g_per_cm3": 7.23, "volume_Å3_per_atom": 16.62, "magnetic_order": "none", "dimensions_of_bonding": 3, "is_polar": false, "nearest_neighbours_Å": {"Co–Ge": 2.38, "Ge–Ge": 2.67, "Y–Ge": 3.06}, "neighbours": {"Y": "12 Ge (4 at 3.06 and 8 at 3.09 Å) and 4 Co at 3.09 Å", "Co": "6 Ge at 2.38 Å and 3 Y at 3.09 Å", "Ge1": "12 Ge at 2.96 Å [icosahedron]", "Ge2": "2 Co at 2.38 Å (132° apart), 4 Ge (1 at 2.67, 1 at 2.96 and 2 at 2.97 Å) and 3 Y (1 at 3.06 and 2 at 3.09 Å)"}, "lowest_mixture_of_other_formulas": [{"formula": "Y2Co3Ge5", "space_group": "C2/c", "share_of_atoms": 0.5, "formation_energy_eV_per_atom": -0.53, "structure_is_from": "the Materials Project"}, {"formula": "YCoGe3", "space_group": "Cmmm", "share_of_atoms": 0.25, "formation_energy_eV_per_atom": -0.502, "structure_is_by_analogy": true}, {"formula": "Ge", "share_of_atoms": 0.25}], "energy_above_that_mixture_meV_per_atom": 74}, "structure": {"cell": {"a": 8.728}, "sites": [["Y", "6c", 0.25, 0, 0.5], ["Co", "8e", 0.25, 0.25, 0.25], ["Ge", "2a", 0, 0, 0], ["Ge", "24k", 0, 0.1532, 0.3025]], "relaxed_in": "r²SCAN", "before_relaxation": {"source": "a calculated one from the Materials Project", "space_group": "Pm-3n", "cell": {"a": 8.817}, "sites": [["Y", "6c", 0.25, 0, 0.5], ["Co", "8e", 0.25, 0.25, 0.25], ["Ge", "2a", 0, 0, 0], ["Ge", "24k", 0, 0.1531, 0.3032]]}}, "notes_on_the_results": {"notes": ["The relaxed crystal is itself among the listed phases, one from the Materials Project, and the Materials Project or the COD lists a sample in its space group.", "No lower state came from starting with parallel spins."]}, "run_times": {"relaxation_and_ground_state": ["The learned potential PET-OMat, first guess at the structure, which DFT may not use (40 atoms): 9 s on 4 vCPUs (AMD EPYC).", "r²SCAN single point, 4 runs (40 atoms): from 25 s (54 k-points, light settings) to 70 s (3×3×3 k-mesh, spin-polarised) on 4 vCPUs (Intel Xeon), summing to 3.1 min.", "r²SCAN relaxation (40 atoms, 54 k-points, 5 steps): 13 s on 16 vCPUs (AMD EPYC).", "r²SCAN relaxation (40 atoms, 128 k-points, 3 steps): 77 s on 4 vCPUs (Intel Xeon 6975P-C).", "r²SCAN single point with band energies (40 atoms, 5×5×5 k-mesh, bands at 36 k-points): 71 s on 4 vCPUs (Intel Xeon 6975P-C).", "Together these used 26 vCPU-minutes."]}}